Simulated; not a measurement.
{"series": "Films of YNi4Si (space group Cmmm) with diffuse faces", "what_changes": "the face and the current's direction", "about": "These values are gathered from the members' own records, and the series may have further members that aren't given here. A pair of members is compared in the methods that have both. The methods disagree on it if two put it in opposite orders, each by more than any stated margin, and it's otherwise too close to tell if one is within that margin. Signs are counted likewise. A percentage is null where the mean size is within the margin. Agreement between methods doesn't show that they're right.", "quantities": [{"quantity": "the resistivity at 10 nm and 295 K, in µΩ cm", "methods_and_checks": ["Plane-wave PAW DFT, on perfect crystals, each at its functional's own 0 K lattice. Each film or square line is a flawless single crystal at 295 K, with the bulk's bands, and with walls that are assumed to scatter every electron diffusely. Grain boundaries, liners, surface states and confinement are left out, so the narrowest widths only show that model's limit. It's solved in the relaxation-time approximation, in which each state takes the transport time of the nearest patch of the Fermi surface in the bulk's full Boltzmann solution for scattering by phonons. A mean is over 192 evenly spread orientations, as for long grains in series. This model passed its lab check on elemental metals' films. With diffuse faces the main method differed from 16 measured rises in resistivity of thin single-crystal films, of 6 elemental metals and nearly all from one laboratory, by 39% on average (12 too low), where our limit for passing is 50%, and gave about half of the one magnet's. It differed from 12 less certain values by a factor of 1.5 on average. An earlier study of this model missed a stricter limit on more films. Lines are unchecked. No compound has a firm check. The indices count a conventional cell whose a, b and c are 5.03, 8.12 and 3.91 Å."], "members": [{"member": "(001), with the current along [110]", "r²SCAN": 18.0, "PBEsol": 17.8, "RPBE": 19.8, "r²SCAN with spin–orbit coupling": 18.2}, {"member": "(001), with the current at right angles to [110]", "r²SCAN": 23.0, "PBEsol": 22.5, "RPBE": 25.1, "r²SCAN with spin–orbit coupling": 23.3}, {"member": "(100), with the current along [001]", "r²SCAN": 20.3, "PBEsol": 20.0, "RPBE": 21.8, "r²SCAN with spin–orbit coupling": 20.6}, {"member": "(100), with the current at right angles to [001]", "r²SCAN": 17.2, "PBEsol": 16.9, "RPBE": 18.6, "r²SCAN with spin–orbit coupling": 17.4}, {"member": "(010), with the current along [001]", "r²SCAN": 19.6, "PBEsol": 19.3, "RPBE": 21.2, "r²SCAN with spin–orbit coupling": 19.8}, {"member": "(010), with the current at right angles to [001]", "r²SCAN": 28.7, "PBEsol": 27.5, "RPBE": 31.3, "r²SCAN with spin–orbit coupling": 29.2}, {"member": "(110), with the current along [001]", "r²SCAN": 20.0, "PBEsol": 19.7, "RPBE": 21.5, "r²SCAN with spin–orbit coupling": 20.2}, {"member": "(110), with the current at right angles to [001]", "r²SCAN": 18.0, "PBEsol": 17.7, "RPBE": 19.8, "r²SCAN with spin–orbit coupling": 18.2}, {"member": "(101), with the current along [10-1]", "r²SCAN": 23.9, "PBEsol": 22.9, "RPBE": 26.2, "r²SCAN with spin–orbit coupling": 24.3}, {"member": "(101), with the current at right angles to [10-1]", "r²SCAN": 15.9, "PBEsol": 15.7, "RPBE": 17.4, "r²SCAN with spin–orbit coupling": 16.1}, {"member": "(011), with the current along [100]", "r²SCAN": 27.7, "PBEsol": 26.9, "RPBE": 30.2, "r²SCAN with spin–orbit coupling": 28.1}, {"member": "(011), with the current at right angles to [100]", "r²SCAN": 17.7, "PBEsol": 17.3, "RPBE": 19.2, "r²SCAN with spin–orbit coupling": 17.9}, {"member": "(111), with the current along [1-10]", "r²SCAN": 18.4, "PBEsol": 18.0, "RPBE": 20.1, "r²SCAN with spin–orbit coupling": 18.6}, {"member": "(111), with the current at right angles to [1-10]", "r²SCAN": 22.6, "PBEsol": 21.7, "RPBE": 24.6, "r²SCAN with spin–orbit coupling": 22.9}], "agreement": {"margin": 0.2, "all methods": {"on_each_member's_sign": {"agree": 14, "disagree": 0}, "on_each_pair's_order": {"agree": 89, "disagree": 0, "too_close_to_tell": 2}}, "PBEsol against r²SCAN": {"on_each_member's_sign": {"agree": 14, "disagree": 0}, "on_each_pair's_order": {"agree": 89, "disagree": 0, "too_close_to_tell": 2}, "mean_difference": -0.507, "mean_absolute_difference_as_percent_of_the_mean_size": 2.4, "mean_absolute_difference_in_changes_between_members_as_percent_of_their_mean_size": 8.0}, "RPBE against r²SCAN": {"on_each_member's_sign": {"agree": 14, "disagree": 0}, "on_each_pair's_order": {"agree": 90, "disagree": 0, "too_close_to_tell": 1}, "mean_difference": 1.84, "mean_absolute_difference_as_percent_of_the_mean_size": 8.9, "mean_absolute_difference_in_changes_between_members_as_percent_of_their_mean_size": 10.3}, "r²SCAN with spin–orbit coupling against r²SCAN": {"on_each_member's_sign": {"agree": 14, "disagree": 0}, "on_each_pair's_order": {"agree": 90, "disagree": 0, "too_close_to_tell": 1}, "mean_difference": 0.271, "mean_absolute_difference_as_percent_of_the_mean_size": 1.3, "mean_absolute_difference_in_changes_between_members_as_percent_of_their_mean_size": 2.3}}}]}